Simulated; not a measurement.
{"material": "amorphous SiO₂/largely crystalline HfO₂ with an oxide layer of 75% Na and 25% Ta", "family": "dipole layers between amorphous silica and largely crystalline hafnia", "design": {"dopant": "Na", "codopant": "Ta", "share": 25}, "added_cations_1e14_per_cm2": {"Na": 5.44, "Ta": 1.81}, "method": "Learned potentials made this structure. NEP89 quenched the two films, and PET-MAD relaxed them, and then, with every mass set to 25 u, melted the middle of the stack at 5000 K, held it at 3200 K for 4.5 ps, cooled it to 1400 K in 9 ps and then to 100 K, and relaxed it. r²SCAN at 500 eV (PAW, Γ point, dipole correction) then relaxed it for up to 12 steps, towards 0.12 eV/Å. Atoms tagged 0 stayed where the potentials put them, and those tagged 2 moved as one body. The undoped stacks' and crystalline oxides' values were calculated beforehand in the DFT code, with the same PAW files. A threshold shift is the vacuum step of a blank, which is the same stack with a layer of HfO₂, less this stack's.", "check_against_measurements": "This method missed its check: for six elements, differences between mean shifts were 0.32 V off, where 0.25 was allowed and predicting no change gives 0.44. That supports a large change's direction, and not its size. The other quantities are unchecked. No measured shift was compared for Na.", "limits": "There is no silicon channel, gate metal or fixed charge, and the layer was put at the interface by hand. The potentials have no explicit long-range electrostatics. PET-MAD's energies favour large dipoles more than r²SCAN's do, so it probably exaggerates differences between layers. The slab's free faces can set its gap. The melt's height is fixed by an assumed volume for each oxide, which the added thickness mostly repeats.", "note": "This is one small glass. Its step scatters from glass to glass by 0.6 to 1.2 V, depending on the layer, so only the mean of many is a prediction. A state's shares are as the DFT code divides it among the atoms, and another division would give other shares.", "zero_of_the_shifts": "The blank only adds HfO₂ to HfO₂, which should shift nothing, yet its vacuum step lies 0.26 ± 0.05 V from that of the stack with no layer, for an unknown cause. So the zero of these shifts is unsure by about that much, and those from the blank were mostly more negative than the measured ones.", "threshold_shift_of_all_cells_V": {"mean": -1.334, "standard_error": 0.088, "cells": 127, "mean_from_the_stack_with_no_layer": -1.066}, "r2SCAN": {"vacuum_step_hafnia_less_silica_eV": -1.413, "slab_gap_eV": 1.763, "highest_filled_state_shares": {"O": 0.95, "Si": 0.05, "Hf": 0.0, "Na": 0.0, "Ta": 0.0}, "lowest_empty_state_shares": {"O": 0.41, "Si": 0.0, "Hf": 0.59, "Na": 0.0, "Ta": 0.0}, "threshold_shift_V": -0.107, "largest_force_left_eV_per_angstrom": 0.101, "dopants": {"Na": {"effective_coordination_number": 4.41, "oxygen_bond_angstrom": 2.384, "share_of_its_oxygens_on_Si": 0.56, "share_of_its_oxygens_on_Hf": 0.56}, "Ta": {"effective_coordination_number": 5.14, "oxygen_bond_angstrom": 1.95, "share_of_its_oxygens_on_Si": 0.27, "share_of_its_oxygens_on_Hf": 0.73}}, "Si_O_Si_bridges": 43, "oxygens_on_one_Si": 10, "O_O_bonds": 0}, "structure_from_the_learned_potentials": {"cell_angstrom": [10.5, 10.5, 29.0], "elements": "O Si O Si O O O Si O O Si Si O O Si Si O Si O Si O O O O O O Si O O Si Si O Si O O O O O O O O O Si O Si Si Si Si O O O O O O O O Si Si O O O O Si Si O O Si O O O O Si O O Hf O Hf O O O O O O O Hf Hf O Hf O O O O O O O O O O O Hf O Hf O O O Hf Hf O Hf O Hf O O O O Hf O O O O O Hf Hf Hf O Hf O Hf O O O O O Hf Hf O Hf Hf Hf O Hf O Hf O Na Ta Na Na O Na O O O O O O O Na Ta Na", "tags": "1001101011100111000101100011100111001000000110010111100010001011001111101211211111111112221221112222222121112221222121212221111122212112222111221111111111111111", "positions_angstrom": [[5.682, 1.06, 12.164], [8.084, 5.656, 6.761], [2.458, 1.23, 7.957], [1.791, 0.758, 12.156], [4.121, 5.982, 10.03], [4.621, 7.228, 5.666], [2.535, 3.176, 9.964], [8.967, 0.831, 7.345], [4.236, 7.293, 12.203], [6.491, 8.592, 11.151], [2.931, 3.478, 11.516], [7.81, 8.662, 6.962], [7.625, 8.585, 8.595], [8.314, 6.997, 10.574], [3.228, 6.398, 11.354], [7.812, 8.501, 10.199], [8.011, 5.58, 8.389], [2.859, 3.557, 5.928], [8.404, 7.239, 6.434], [7.216, 5.726, 14.177], [5.014, 1.647, 7.404], [7.914, 6.358, 15.505], [9.613, 2.795, 12.526], [6.356, 9.006, 6.33], [0.539, 3.223, 8.125], [4.599, 8.04, 8.129], [5.875, 2.44, 11.397], [9.135, 4.591, 10.652], [6.611, 6.895, 13.201], [5.016, 5.669, 6.08], [3.93, 6.607, 8.555], [9.114, 9.455, 10.594], [1.241, 7.393, 9.379], [2.659, 5.003, 11.981], [9.648, 1.973, 6.396], [4.716, 5.544, 7.658], [0.899, 0.439, 10.845], [10.43, 6.488, 9.113], [6.643, 5.344, 5.996], [5.637, 10.237, 8.919], [2.336, 6.854, 8.313], [2.965, 3.714, 7.539], [6.07, 1.26, 8.55], [7.123, 3.303, 11.892], [5.707, 7.99, 12.453], [10.417, 3.417, 6.607], [4.815, 8.59, 6.6], [0.039, 8.501, 16.708], [9.85, 0.458, 8.64], [0.853, 0.543, 13.464], [6.586, 8.246, 17.252], [2.082, 2.385, 12.333], [1.908, 7.197, 10.863], [3.967, 4.629, 5.333], [7.546, 1.38, 7.903], [0.984, 8.976, 9.205], [4.634, 0.261, 13.143], [3.644, 0.997, 6.815], [3.87, 9.921, 6.385], [9.304, 4.615, 6.376], [4.529, 3.33, 11.616], [1.226, 3.705, 5.624], [9.002, 5.88, 9.663], [8.589, 3.958, 12.058], [8.76, 9.914, 6.557], [3.258, 1.998, 5.568], [10.435, 10.072, 9.837], [5.34, 9.288, 13.366], [6.032, 2.349, 9.782], [8.437, 5.031, 13.277], [3.219, 0.017, 12.276], [2.073, 2.758, 8.492], [2.092, 5.501, 16.122], [3.178, 9.066, 21.845], [9.506, 0.739, 16.854], [8.782, 7.996, 19.969], [1.426, 7.951, 22.131], [0.977, 8.278, 20.091], [2.548, 0.282, 19.073], [0.637, 3.778, 14.622], [3.735, 9.113, 16.793], [9.041, 5.086, 19.592], [5.108, 2.292, 19.876], [3.03, 2.826, 17.491], [3.171, 2.08, 19.326], [3.412, 6.036, 19.552], [6.88, 6.458, 18.805], [10.176, 0.038, 23.234], [8.425, 4.136, 23.66], [4.924, 4.135, 23.667], [2.597, 7.552, 18.353], [8.428, 1.33, 23.609], [1.428, 9.39, 23.657], [4.805, 7.867, 19.935], [4.379, 0.928, 14.551], [1.461, 5.366, 19.466], [10.175, 9.066, 21.844], [8.425, 9.388, 23.66], [4.926, 6.578, 23.61], [3.177, 5.286, 23.236], [10.173, 1.288, 21.649], [3.178, 0.035, 23.236], [1.423, 6.58, 23.602], [8.14, 2.782, 19.99], [1.422, 1.331, 23.606], [10.113, 9.954, 19.82], [10.362, 6.627, 19.384], [4.692, 7.033, 15.483], [6.676, 0.036, 23.236], [3.178, 3.816, 21.845], [8.424, 2.7, 22.134], [0.178, 9.629, 17.922], [6.672, 3.817, 21.846], [3.178, 1.289, 21.654], [4.926, 9.387, 23.663], [1.478, 3.629, 16.498], [6.671, 6.54, 21.654], [5.535, 10.176, 18.962], [6.674, 9.067, 21.844], [1.451, 2.778, 20.061], [10.176, 6.538, 21.649], [8.425, 7.951, 22.133], [6.674, 5.285, 23.238], [3.687, 9.246, 18.725], [4.282, 5.955, 17.662], [6.821, 8.439, 19.156], [6.571, 4.246, 17.712], [10.102, 3.328, 19.386], [1.429, 4.138, 23.659], [3.177, 6.539, 21.652], [4.929, 1.33, 23.612], [8.102, 10.22, 19.655], [8.427, 6.577, 23.604], [6.217, 6.205, 16.796], [6.828, 4.679, 19.596], [10.177, 3.814, 21.844], [4.926, 7.949, 22.135], [1.428, 2.7, 22.132], [10.177, 5.286, 23.233], [7.639, 1.327, 17.447], [6.835, 1.236, 19.268], [4.886, 4.869, 20.065], [4.925, 2.699, 22.136], [6.674, 1.291, 21.652], [5.684, 9.492, 15.668], [10.424, 2.117, 14.142], [4.786, 3.914, 9.032], [2.4, 10.441, 15.462], [10.302, 3.781, 17.48], [8.023, 3.564, 16.222], [10.093, 7.122, 17.442], [8.882, 1.757, 15.07], [1.387, 8.16, 15.853], [0.759, 1.601, 15.99], [9.482, 9.441, 15.88], [6.193, 4.712, 14.904], [10.075, 1.326, 18.794], [10.276, 6.043, 15.144], [3.121, 7.122, 16.469], [5.014, 2.896, 15.72]]}, "structure_after_r2SCAN": {"cell_angstrom": [10.5, 10.5, 29.0], "elements": "O Si O Si O O O Si O O Si Si O O Si Si O Si O Si O O O O O O Si O O Si Si O Si O O O O O O O O O Si O Si Si Si Si O O O O O O O O Si Si O O O O Si Si O O Si O O O O Si O O Hf O Hf O O O O O O O Hf Hf O Hf O O O O O O O O O O O Hf O Hf O O O Hf Hf O Hf O Hf O O O O Hf O O O O O Hf Hf Hf O Hf O Hf O O O O O Hf Hf O Hf Hf Hf O Hf O Hf O Na Ta Na Na O Na O O O O O O O Na Ta Na", "tags": "1001101011100111000101100011100111001000000110010111100010001011001111101211211111111112221221112222222121112221222121212221111122212112222111221111111111111111", "positions_angstrom": [[5.712, 1.065, 12.116], [8.084, 5.656, 6.761], [2.458, 1.23, 7.957], [1.778, 0.786, 12.151], [4.121, 5.987, 10.031], [4.621, 7.228, 5.666], [2.531, 3.195, 9.958], [8.967, 0.831, 7.345], [4.221, 7.345, 12.181], [6.484, 8.63, 11.15], [2.934, 3.497, 11.508], [7.81, 8.662, 6.962], [7.625, 8.585, 8.595], [8.298, 7.028, 10.566], [3.231, 6.416, 11.351], [7.795, 8.537, 10.194], [8.011, 5.58, 8.389], [2.859, 3.557, 5.928], [8.404, 7.239, 6.434], [7.201, 5.804, 14.157], [5.014, 1.647, 7.404], [7.907, 6.456, 15.473], [9.631, 2.872, 12.512], [6.356, 9.006, 6.33], [0.539, 3.223, 8.125], [4.599, 8.04, 8.129], [5.892, 2.455, 11.364], [9.115, 4.626, 10.649], [6.594, 6.958, 13.184], [5.016, 5.669, 6.08], [3.93, 6.607, 8.555], [9.113, 9.468, 10.594], [1.239, 7.394, 9.374], [2.692, 5.018, 11.996], [9.648, 1.973, 6.396], [4.716, 5.544, 7.658], [0.887, 0.452, 10.844], [10.43, 6.488, 9.113], [6.643, 5.344, 5.996], [5.637, 10.237, 8.919], [2.336, 6.854, 8.313], [2.965, 3.714, 7.539], [6.07, 1.26, 8.55], [7.116, 3.33, 11.899], [5.688, 8.047, 12.439], [10.417, 3.417, 6.607], [4.815, 8.59, 6.6], [0.037, 8.694, 16.675], [9.85, 0.458, 8.64], [0.857, 0.593, 13.476], [6.624, 8.406, 17.211], [2.062, 2.42, 12.327], [1.894, 7.185, 10.86], [3.967, 4.629, 5.333], [7.546, 1.38, 7.903], [0.984, 8.976, 9.205], [4.631, 0.314, 13.091], [3.644, 0.997, 6.815], [3.87, 9.921, 6.385], [9.304, 4.615, 6.376], [4.525, 3.314, 11.594], [1.226, 3.705, 5.624], [8.989, 5.911, 9.66], [8.572, 4.005, 12.052], [8.76, 9.914, 6.557], [3.258, 1.998, 5.568], [10.434, 10.075, 9.836], [5.314, 9.342, 13.352], [6.062, 2.386, 9.759], [8.411, 5.085, 13.266], [3.216, 0.066, 12.238], [2.073, 2.758, 8.492], [2.057, 5.72, 16.081], [3.163, 9.247, 21.805], [9.534, 0.928, 16.825], [8.778, 8.18, 19.929], [1.41, 8.133, 22.091], [0.979, 8.468, 20.053], [2.615, 0.55, 18.96], [0.722, 3.916, 14.541], [3.772, 9.31, 16.737], [9.034, 5.27, 19.543], [5.12, 2.482, 19.826], [3.045, 3.083, 17.437], [3.179, 2.351, 19.266], [3.407, 6.254, 19.524], [6.839, 6.63, 18.806], [10.161, 0.22, 23.194], [8.41, 4.318, 23.62], [4.908, 4.317, 23.627], [2.611, 7.772, 18.304], [8.412, 1.512, 23.569], [1.413, 9.572, 23.618], [4.787, 8.07, 19.905], [4.378, 1.032, 14.478], [1.452, 5.578, 19.424], [10.16, 9.248, 21.804], [8.409, 9.57, 23.62], [4.91, 6.76, 23.57], [3.162, 5.467, 23.196], [10.158, 1.47, 21.609], [3.163, 0.217, 23.196], [1.408, 6.761, 23.563], [8.132, 2.966, 19.952], [1.406, 1.513, 23.566], [10.094, 10.153, 19.799], [10.341, 6.815, 19.341], [4.7, 7.193, 15.452], [6.661, 0.218, 23.196], [3.163, 3.998, 21.805], [8.409, 2.882, 22.094], [0.162, 9.812, 17.903], [6.657, 3.998, 21.806], [3.162, 1.471, 21.614], [4.911, 9.568, 23.623], [1.48, 3.835, 16.433], [6.655, 6.721, 21.614], [5.559, 10.346, 18.893], [6.658, 9.249, 21.804], [1.439, 2.972, 20.022], [10.16, 6.72, 21.61], [8.409, 8.133, 22.094], [6.659, 5.466, 23.198], [3.702, 9.47, 18.654], [4.276, 6.159, 17.632], [6.818, 8.615, 19.112], [6.554, 4.411, 17.698], [10.097, 3.516, 19.337], [1.413, 4.319, 23.62], [3.162, 6.721, 21.612], [4.914, 1.511, 23.572], [8.093, 10.414, 19.644], [8.412, 6.759, 23.564], [6.213, 6.367, 16.777], [6.796, 4.848, 19.571], [10.162, 3.996, 21.804], [4.91, 8.13, 22.095], [1.412, 2.882, 22.092], [10.162, 5.467, 23.193], [7.65, 1.504, 17.403], [6.836, 1.416, 19.212], [4.834, 5.038, 20.028], [4.91, 2.88, 22.096], [6.659, 1.472, 21.612], [5.723, 9.652, 15.617], [10.493, 2.238, 14.109], [4.773, 3.906, 9.014], [2.418, 10.606, 15.43], [10.307, 3.946, 17.429], [7.971, 3.69, 16.183], [10.077, 7.317, 17.397], [8.942, 1.953, 15.055], [1.394, 8.377, 15.832], [0.808, 1.767, 15.967], [9.488, 9.639, 15.848], [6.162, 4.82, 14.892], [10.07, 1.509, 18.772], [10.252, 6.219, 15.079], [3.125, 7.317, 16.432], [4.979, 3.012, 15.62]]}, "run_times": ["melt and quench of 2 cells with the learned potential PET-MAD, 64 runs (160 atoms): 1,994 to 6,026 s each on 4 vCPUs (AMD EPYC, Intel Xeon).", "r²SCAN relaxation, 127 runs (160 atoms): 106 to 1,113 s each on 16 vCPUs (AMD EPYC, Intel Xeon).", "HSE06 single point, 4 runs (160 atoms): 590 to 739 s each on 16 vCPUs (AMD EPYC, Intel Xeon)."]}